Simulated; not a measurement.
{"property": "migration barrier, by several methods", "host": "SiC", "host_structure": "4H", "defect": "interstitial Ar", "charge": 0, "unpaired_electrons": 0, "definition": "The highest point of the lowest path that was found on which the guest can travel without end in at least one direction, counted from the defect's lowest form (a form is a relaxed local minimum), at a fixed charge and spin. As for diffusion in equilibrium, the path needn't pass through that form, though a guest that starts there has to get out of it first. The guest may take a host atom's site while that atom stays beside it (within 3.3 Å for the lowest form, unless the path has a lower one, and about 4.7 Å on the way, or 0.3 Å more in the larger cell). It leaves out the energy to form the defect, and any trapping at others. That path is r²SCAN's, for travel within the (0 0 1) plane. Only this charge was tried. It needn't be the stable one at a given Fermi level.", "in_every_method": "The structures are r²SCAN's, in fixed supercells on the host's r²SCAN lattice, and the other methods' values are at those. A method shares the doubts of those that it builds on. There is no zero-point, thermal or spin–orbit term, and the two functionals have no added dispersion term. The values are for supercells with no spin polarisation, and a state with opposite moments on two parts of the defect can be lower.", "check_against_measurements": "Only the two functionals were set against measurements of anything like this defect. The search can miss a lower form or path, which no later method would mend, and a measured barrier can include trapping or be along a harder direction.", "methods": [{"method": "r²SCAN", "program": "dft", "how": "Plane-wave PAW DFT, on the host's r²SCAN lattice, with the supercell fixed and all atoms free. Forms were relaxed from many starts and joined by climbing-image elastic bands, in r²SCAN at 420 eV, in 96 sites with one mean-value k-point. The search then went on from its low forms and hops in 400 sites with one mean-value k-point. In all it took 83 relaxations and 89 bands in r²SCAN. r²SCAN's barrier is from single points on the deciding structures, at 520 eV with 2×2×2 k-points. Those runs were made earlier, and aren't among the times below.", "known_error": "It missed 10 loosely measured barriers of interstitials, most in nitrides, by 0.43 eV on average (at worst 1.15 too low).", "doubts": ["Some of these results are doubtful; see the notes after them."], "barrier_eV": 2.15, "notes_on_the_results": {"doubts": ["At the highest saddle the closed shell isn't the lowest electronic state. With opposite spins free to part, and no net moment, a single point is lower in HSE06, at its own highest saddle in the smaller cell, by 0.14 eV. The barrier as calculated is the closed shell's, and so may be too high. That was in the earlier runs, in which HSE06 also relaxed the structures."]}}, {"method": "HSE06", "program": "dft", "how": "r²SCAN's value, plus the change from r²SCAN to HSE06 in self-consistent single points, in 96 sites at 520 eV with one mean-value k-point.", "known_error": "With its own structures it did about as well as r²SCAN on those.", "doubts": ["Some of these results are doubtful; see the notes after them."], "barrier_eV": 2.08, "notes_on_the_results": {"doubts": ["r²SCAN's value in the smaller cell, where this and the later corrections are taken, differs from the larger cell's by 0.28 eV."]}}, {"method": "RPA+ on r²SCAN's orbitals", "program": "dft", "how": "r²SCAN's value, plus the change from r²SCAN to exact exchange with random-phase correlation and a local short-range correction, evaluated once on r²SCAN's orbitals. That is for the whole cell of 96 sites at 500 eV, without the cores' correlation, at the one k-point (½, ½, 0).", "known_error": "It wasn't checked on this sort of defect, and was no nearer than r²SCAN to other guests' measured barriers. Another k-point moved its change by up to 0.24 eV in a test with a small gap, and by 0.03 or less in four others.", "barrier_eV": 1.98, "each_run_with_its_scf": ["12.8 minutes on 32 vCPUs, with 17 GiB", "10.7 minutes on 32 vCPUs, with 17 GiB"]}, {"method": "RPA+ on HSE06's orbitals", "program": "dft", "how": "HSE06's value, plus the change from HSE06 to exact exchange with random-phase correlation and a local short-range correction, evaluated once on HSE06's orbitals. That is for the whole cell of 96 sites at 500 eV, without the cores' correlation, at the one k-point (½, ½, 0).", "known_error": "It wasn't checked on this sort of defect, and was no nearer than r²SCAN to other guests' measured barriers. Other k-points moved its change by up to 0.05 eV in five hops in Si and Ge.", "barrier_eV": 1.99, "each_run_with_its_scf": ["13.4 minutes on 32 vCPUs, with 21 GiB", "12.2 minutes on 32 vCPUs, with 21 GiB"]}, {"method": "CCSD(T) embedded in RPA+", "program": "dft", "how": "The value in RPA+ on HSE06's orbitals, plus the change when coupled cluster with singles, doubles and perturbative triples replaces it for 72 electrons on and around 1 Ar, 8 C and 5 Si, in the same cell and at the same k-point. It keeps about 8 to 11 virtual natural orbitals for each occupied one, with an MP2 correction for more. The rest of the crystal stays in RPA+.", "known_error": "It wasn't checked on this sort of defect, and was no nearer than r²SCAN to other guests' measured barriers. A larger region or more virtual orbitals moved it by up to 0.03 eV in five simple closed-shell hops.", "doubts": ["Some of these results are doubtful; see the notes after them."], "barrier_eV": 1.99, "each_run_with_its_scf_and_rpa": ["56.5 minutes on 32 vCPUs, with 39 GiB", "53.4 minutes on 32 vCPUs, with 39 GiB"], "notes_on_the_results": {"doubts": ["The region's orbitals weren't clearly set apart from the rest in both structures, so the two regions may not be alike."]}}], "warnings_in_those_runs": {"correlation_precision": "With these settings, the correlated method runs partly below double precision."}, "structures": {"about": "r²SCAN's places in the smaller cell, in Å, of the atoms near the change, at the minimum and then at the saddle, where like atoms are paired by nearness. The saddle needn't lie beside the minimum, so the arrows needn't show a single hop, and an atom's periodic image may be nearer to the guest than the place that is shown. A star marks CCSD(T)'s region.", "unit_cell_ang": [[3.078, 0.0, 0.0], [-1.539, 2.665, 0.0], [0.0, 0.0, 10.077]], "supercell_ang": [[0.0, 0.0, 10.077], [0.0, 10.661, 0.0], [-9.233, -5.33, 0.0]], "atoms": ["Ar* 0.00 0.00 0.00 → -1.02 1.18 2.46", "C* 0.00 0.00 2.12 → 0.05 -0.12 0.77", "Si* 0.00 0.00 -2.01 → 0.01 -0.09 -1.05", "Si* 0.00 1.84 1.85 → 0.04 1.80 0.85", "C* 1.52 2.63 1.00 → 1.59 2.69 0.95", "Si* 0.00 0.00 3.96 → 0.06 -0.01 4.33", "C* 0.00 -1.88 -1.71 → 0.00 -1.87 -1.55", "Si* 1.59 -0.92 1.86 → 1.54 -0.89 1.60", "Si* -1.59 -0.92 1.86 → -1.54 -0.97 1.57", "C* 0.00 1.93 3.72 → 0.09 1.83 4.21", "C* 1.62 0.94 -1.71 → 1.56 0.89 -1.52", "C* -1.62 0.94 -1.71 → -1.55 0.88 -1.54", "C* -1.52 2.63 1.00 → -1.61 2.76 0.77", "C* 0.00 0.00 -3.95 → 0.01 -0.07 -3.91", "Si -3.07 1.77 1.64 → -3.14 1.81 1.57", "C -1.67 -0.96 3.72 → -1.51 -0.94 3.55", "C -3.07 1.77 3.53 → -3.10 1.82 3.55", "Si 0.00 -1.93 -3.55 → 0.00 -1.85 -3.40", "Si -1.66 0.96 -3.55 → -1.54 0.88 -3.40", "Si 1.67 0.96 -3.55 → 1.56 0.91 -3.40", "Si -1.56 2.73 4.17 → -1.52 2.72 4.33", "C 1.67 -0.96 3.72 → 1.53 -0.87 3.52", "Si 1.53 2.65 -0.92 → 1.60 2.70 -0.98", "Si -1.53 2.65 -0.92 → -1.61 2.72 -1.05", "C -3.04 0.00 1.00 → -3.09 -0.01 0.98", "Si -3.14 -0.01 4.17 → -3.08 -0.01 4.15", "Si 1.56 2.73 4.17 → 1.59 2.69 4.26", "C 0.00 3.55 -1.52 → 0.02 3.56 -1.53", "C 1.52 -2.63 1.00 → 1.53 -2.68 1.00", "Si 1.53 -2.65 -0.92 → 1.54 -2.69 -0.89", "Si -1.54 4.44 1.62 → -1.54 4.44 1.60", "Si 1.54 4.44 1.62 → 1.54 4.45 1.64", "C 3.04 0.00 1.00 → 3.08 0.00 1.00", "Si -1.53 -2.65 -0.92 → -1.54 -2.70 -0.90", "C -1.52 -2.63 1.00 → -1.55 -2.72 0.98", "Si 3.06 0.00 -0.92 → 3.08 0.00 -0.89", "Si 3.07 1.77 1.64 → 3.09 1.77 1.65", "Si -3.06 0.00 -0.92 → -3.08 0.00 -0.90"]}, "run_times": ["r²SCAN single point, in the DFT code, 2 runs (97 atoms): 8 to 9 s each on 16 vCPUs (AMD EPYC).", "HSE06 single point, in the DFT code, 2 runs (97 atoms): 32 s each on 16 vCPUs (AMD EPYC).", "RPA+ single point on r²SCAN's orbitals, in the DFT code, 2 runs (97 atoms): 645 to 770 s each on 32 vCPUs (AMD EPYC).", "RPA+ single point on HSE06's orbitals, in the DFT code, 2 runs (97 atoms): 732 to 808 s each on 32 vCPUs (AMD EPYC).", "CCSD(T) within RPA+ single point on HSE06's orbitals, in the DFT code, 2 runs (97 atoms): 3,205 to 3,388 s each on 32 vCPUs (AMD EPYC)."]}